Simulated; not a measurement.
{"formula": "AgHgF3", "space_group": "R3c", "property": "band gap", "method": {"name": "HSE06, without phonons or spin–orbit coupling, but for the values that name the coupling", "program": "dft", "known_error": "In our tests on 80 compounds of Cu or Ag, HSE06 missed the measured gap by 0.35 eV on average, and was usually too narrow."}, "notes": ["The change that spin–orbit coupling makes to the gap is from HSE06 made self-consistent with it.", "The remaining notes are on the crystal's structure and ground state.", "The ground state's two gaps alone don't show whether spin–orbit coupling has inverted the bands."], "caution": "The crystal's structure or ground state is in some doubt; see the notes after the results.", "values": {"band_gap_eV": 1.65, "gap_type": "direct", "valence_top_at": "Γ", "conduction_bottom_at": "Γ", "least_direct_gap_eV": 1.65, "band_gap_with_spin_orbit_eV": 1.48, "least_direct_gap_with_spin_orbit_eV": 1.48}, "structure": {"cell": {"a": 6.272, "c": 12.811}, "sites": [["Ag", "6a", 0, 0, 0], ["Hg", "6a", 0, 0, 0.2695], ["F", "18b", 0.0557, 0.3738, 0.3126]], "relaxed_in": "r²SCAN", "starting_structure": "a calculated one, made by putting other elements into a structure from the Materials Project or the Crystallography Open Database and relaxing it with the learned potential PET-OMat"}, "ground_state": {"method": "r²SCAN", "program": "dft", "energy_above_hull_meV_per_atom": 36, "band_gap_eV": 0.33, "band_gap_with_spin_orbit_eV": 0.17, "magnetic_order": "none"}, "notes_on_the_results": {"notes": ["The remaining notes are on the crystal's structure and ground state.", "The crystal's relaxation moved far from the starting structure."]}, "run_times": {"this_property": ["HSE06 single point with band energies (10 atoms, 5×5×5 k-mesh, bands at 3 k-points): 39 s on 16 vCPUs (AMD EPYC).", "HSE06+SOC single point (10 atoms, 5×5×5 k-mesh): 2.7 min on 16 vCPUs (AMD EPYC).", "Together these used 54 vCPU-minutes."]}}